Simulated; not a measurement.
{"formula": "Sc3AlN", "space_group": "Pm-3m", "property": "electric field gradients and quadrupole couplings", "method": {"name": "r²SCAN", "program": "dft", "known_error": "In our tests on 74 crystals, 83 quadrupole couplings of various elements lay typically 10% from the measured ones, and within 25% four times in five, though small ones can be far off."}, "notes": ["The gradients are for atoms at rest. Vzz is the tensor's principal value of largest size. A coupling is the size of eQVzz/h, for the isotope's tabulated quadrupole moment Q (Stone, IAEA, INDC(NDS)-0833, 2021)."], "structure": {"cell": {"a": 4.404}, "sites": [["Sc", "3c", 0, 0.5, 0.5], ["Al", "1a", 0, 0, 0], ["N", "1b", 0.5, 0.5, 0.5]], "relaxed_in": "r²SCAN", "starting_structure": "a calculated one, made by putting other elements into a structure from the Materials Project or the Crystallography Open Database and relaxing it with the learned potential PET-OMat"}, "values": {"sites": {"Sc": {"Vzz_1e21_V_per_m2": -7.44, "asymmetry": 0.0, "Vzz_axis": "along ⟨100⟩ (towards a neighbouring N)", "isotope": "45Sc", "quadrupole_coupling_size_MHz": 39.6, "highest_NQR_line_MHz": 8.48}, "Al": {"Vzz_1e21_V_per_m2": 0.0}, "N": {"Vzz_1e21_V_per_m2": 0.0}}}, "ground_state": {"method": "r²SCAN", "program": "dft", "energy_above_hull_meV_per_atom": 0, "magnetic_order": "none"}, "notes_on_the_results": {"notes": ["Among the atoms of Sc, Vzz lies along 3 different directions."]}, "run_times": {"this_property": ["r²SCAN single point with electric field gradients, 2 runs (5 atoms): 5 s (2,000 k-points) and 10 s (4,394 k-points) on 4 vCPUs (AMD EPYC)."]}}